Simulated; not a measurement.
{"formula": "K3Ac3PuSe8", "space_group": "R-3m", "property": "orbital make-up of the electronic states", "method": {"name": "r²SCAN+rVV10, with Löwdin's projections of the states", "program": "our DFT code", "known_error": "In our tests on 61 crystals, our DFT code and VASP agreed within 0.05 eV on a centre and 1 point on a share nine times in ten, but another choice of orbitals often changes a share by 10 to 60% of itself, and typically moves a centre by 0.1 eV, or by 0.3 for an early metal's d and 0.7 for a metal's p."}, "notes": ["Our DFT code projects the states on free atoms' orbitals, made orthogonal by Löwdin's method, and our own script averages over energy, so counts and shares are approximate.", "A shell's centre is the mean energy of the middle 80% of its filled states, over all its element's atoms, and its marks are the means around their 10% and 90% points. Its count includes its share of the bonds, so a formally empty shell has one too.", "Energies are from the valence-band top, and states are counted down to −12 eV, or −17 for K 3p, Ac 6d, Pu 6d and Se 4p. A shell may have gaps between its marks, so its centre is a mean and needn't be a level. Weight in a distant band can pull a mark far out, and the centre too.", "In reality the 5f states of Pu are much changed by spin–orbit coupling and by correlation, which are left out, so their figures are only a rough guide.", "The shares of the highest filled and the lowest empty state are means over any states that are degenerate with them. Those within 0.3 eV can differ, since a flatter band nearby can outweigh that state.", "The rest of the states lies in shells that aren't named, such as most elements' outer s, or in no orbital, as between the atoms. Most metals' empty p shells aren't projected on, so their neighbours' counts and shares take in part of that weight.", "The d shells of Ac and Pu are wide enough to take in part of the neighbours' states, so their weight in the filled states can be too high.", "The f shell of Ac is empty in the free atom, so its count is mixed in from other states, and its weight in the filled states depends much on the projection.", "These states are calculated without spin–orbit coupling, which would split Se 4p.", "The remaining notes are on the crystal's structure and ground state.", "A partly filled 5f shell has several states in r²SCAN, and a calculation can end in one that is up to 0.1 eV per atom above the lowest, with another gap and another ranking of the magnetic orders.", "r²SCAN puts the filled 5f levels of plutonium too high and the empty ones too low, so the real gap may be much wider than r²SCAN's.", "r²SCAN+rVV10 can choose the wrong magnetic order, or give one to a crystal that really has none."], "caution": "The crystal's structure or ground state is in some doubt; see the notes after the results.", "values": {"filled_shells": {"K 3p": {"electrons_per_atom": 6.0, "centre_eV": -12.91, "lower_mark_eV": -13.0, "upper_mark_eV": -12.8}, "Ac 6d": {"electrons_per_atom": 1.7, "centre_eV": null, "lower_mark_eV": null, "upper_mark_eV": -0.9}, "Ac 5f": {"electrons_per_atom": 0.4, "centre_eV": -1.95, "lower_mark_eV": -10.4, "upper_mark_eV": -0.4}, "Pu 6d": {"electrons_per_atom": 2.3, "centre_eV": null, "lower_mark_eV": null, "upper_mark_eV": -1.2}, "Pu 5f": {"electrons_per_atom": 5.0, "centre_eV": -1.15, "lower_mark_eV": -1.8, "upper_mark_eV": -0.2}, "Se 4p": {"electrons_per_atom": 4.7, "centre_eV": -1.26, "lower_mark_eV": -2.3, "upper_mark_eV": -0.4}}, "shares_within_0.3_eV_of_the_valence_band_top_percent": {"Se 4p": 55, "Pu 5f": 37, "Ac 5f": 3, "Ac 6d": 2, "the rest": 3}, "shares_within_0.3_eV_of_the_conduction_band_bottom_percent": {"Pu 5f": 79, "Se 4p": 15, "Ac 6d": 3, "Ac 5f": 1, "the rest": 2}, "shares_of_the_highest_filled_state_percent": {"Se 4p": 63, "Pu 5f": 30, "Ac 5f": 4, "Ac 6d": 2, "the rest": 2}, "shares_of_the_lowest_empty_state_percent": {"Pu 5f": 84, "Se 4p": 12, "Ac 6d": 2, "Ac 5f": 1, "the rest": 2}}, "structure": {"cell": {"a": 8.963, "c": 22.76}, "sites": [["K", "9d", 0.5, 0, 0.5], ["Ac", "9e", 0.5, 0, 0], ["Pu", "3a", 0, 0, 0], ["Se", "6c", 0, 0, 0.2586], ["Se", "18h", 0.1541, 0.8459, 0.069]], "relaxed_in": "r²SCAN+rVV10", "starting_structure": "a calculated one from the Alexandria database"}, "ground_state": {"method": "r²SCAN+rVV10", "program": "our DFT code", "energy_above_hull_meV_per_atom": 61, "magnetic_order": "antiferromagnetic", "kind_of_order_is_decided_in_this_method": false}, "notes_on_the_results": {"notes": ["Part of Ac 6d lies far down, among the s bands, which pull its lower mark down to −11.3 eV, and can pull its centre too, which comes out at −2.83 eV, so neither is given as a value.", "Part of Pu 6d lies far down, among the s bands, which pull its lower mark down to −11.6 eV, and can pull its centre too, which comes out at −3.41 eV, so neither is given as a value.", "The highest energy at which K 3p holds most of the states is −12.82 eV, and the next band begins 0.95 eV above that.", "The remaining notes are on the crystal's structure and ground state.", "The ground state's moments on plutonium are the spins alone, without the orbital moments that spin–orbit coupling brings. The real moments on plutonium, and their order, may be quite different, or they may vanish.", "The magnetic order is undecided, since the lowest states are too close to rank with confidence.", "The gap depends on the order: in r²SCAN+rVV10 and on the same k-points, another state, with a net moment of 4.0 μB per formula unit, has a gap that is 0.10 eV narrower."]}, "run_times": {"this_property": ["Our DFT code, r²SCAN+rVV10 single point with density of states (30 atoms, 48 k-points, 256-point k-mesh for the density of states, spin-polarised): 16 min on 16 vCPUs (Intel Xeon)."]}}